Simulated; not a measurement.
{"film": "amorphous InGaZnO₄", "defect": "an oxygen vacancy", "method": "Plane-wave PAW DFT in VASP 6.6.1, with the potentials In_d, Ga_d_GW, Zn, O and H, at 450 eV, in a periodic amorphous cell of about 72 metal atoms, made self-consistent at the one k-point (¼, ¼, ¼). Each run begins with a rough one in PBEsol, which in a charged cell gives a BRMIX warning, as it starts from neutral atoms. Every run is a single point at a structure that r²SCAN relaxed in our DFT code, in a cell that a learned potential had quenched. A defect's structure is a minimum from a search about one site. It needn't be the lowest there, nor its charge the stable one. The cell has one defect for about 100 O, and a uniform background cancels any charge. Its O are matched to the perfect film's by the least movement, which also names any vacant site, and a distance from the defect is from the nearest of that site and its H. r²SCAN and LAK are meta-GGAs, and HSE06 is a screened hybrid. A hyperfine coupling, as ESR or ENDOR sees it, is between the cell's one unpaired electron and a nucleus, with the atoms at rest, scalar relativity and no spin–orbit coupling. It has an isotropic (Fermi contact) part and a dipolar one, and its principal values include both. The core's polarisation is included for O, and left out for the metals. The nuclear g-factors are 5.586 for ¹H, −0.758 for ¹⁷O, 1.231 for ¹¹⁵In, 1.344 for ⁶⁹Ga and 0.350 for ⁶⁷Zn, from PySCF's table. An atom's spin is that within its own sphere, so the atoms' spins add up to less than one, and H's small sphere holds only about 37% of a neutral H atom's. The spread is the share of the atoms over which the spin lies, by the participation ratio of their spins' sizes. The pattern's standard deviation is that in field of all the ESR lines together, resolved splittings included, from the couplings of all the cell's In, Ga and H, taken as those isotopes, over all directions, at a g of 2 and in a much greater field. It isn't one line's width, and where one nucleus gives most of it, ESR may see separate lines. In, Ga and Zn count as bonded to O within 2.65, 2.35 and 2.5 Å, and to H within 2.45, 2.2 and 2.25, and H to O within 1.3.", "film's_making": "The film is modelled by 8 cubic, periodic and stoichiometric cells of 168 atoms, with no surface and no hydrogen of their own. A learned potential cooled each from a melt, at 10 K/ps from 1,900 to 700 K, at no pressure. r²SCAN relaxed the cells to zero pressure, though a cube keeps a shear stress of about 1 GPa, and aged them: it put a vacancy (neutral, and +2) or a proton at each O, or a hydride beside each metal atom, relaxed, undid that and relaxed again, and kept any form that was over 0.04 eV lower with no O–O or metal–metal bond. A wider search can still find lower ones. A sputtered or ALD film isn't made so, and its structure may differ.", "known_errors": "Such a form is almost never the stable one, and many sites have none. Of about 2,100, 99% lay over the mean of the two neighbouring charges in HSE06, and a neutral H atom by 1.7 to 3.2 eV. In eight small radicals in r²SCAN, each element's largest principal values were on average within 3% of those of PySCF with all electrons. In another, whose spin lies in a p orbital of O, r²SCAN's isotropic part there was 50% too large, and HSE06's 4%. At a Zn with spin in its d shell, the core's term that is left out can exceed the isotropic coupling. In six defects' cells in r²SCAN, four k-points moved the largest isotropic coupling by at most 3%, though in three the gap closed, so a larger cell, which wasn't tried, might not hold the electron so. LAK's and HSE06's values are at r²SCAN's structure, and would differ at their own. No second code has repeated a film.", "lab_check": "Against the largest principal values at ten nuclei, of interstitial Zn in ZnSe, H in CaF₂, muonium in MgO and the radicals ZnH, GaO and InO, HSE06's median miss was 5%, with eight within 30%, which passes our bars of 15% and three quarters. r²SCAN's was 5%, and LAK's 6%. But the only Ga and In among them, in GaO and InO, were 46 and 68% too small in HSE06, 30 and 44% in r²SCAN, and 10 and 12% in LAK. We found no measured coupling of a vacancy, or in a film.", "series": "Hyperfine couplings: oxygen vacancies in amorphous InGaZnO₄", "cell": {"name": "cell 8, site 114, from a later search", "atoms_with_no_defect": "In24 Ga24 Zn24 O96", "side_Å": 12.92, "film's_density_g/cm³": 5.84}, "charge": "+1", "metals_about_the_vacant_site_in_the_perfect_film": "Ga2Zn", "atoms_within_4_Å_of_the_defect_or_described_below,_by_their_numbers_in_this_cell,_xyz_in_Å": "the vacant site: 0.00 0.00 0.00; Ga 34: -1.19 0.88 0.88; Ga 39: 1.71 0.39 0.33; O 81: 0.85 1.38 -0.93; Zn 55: -0.69 0.49 -1.81; O 147: -1.99 1.74 -0.62; O 78: -2.01 -0.85 -1.89; O 142: -2.61 -0.15 1.34; O 162: 2.91 -0.68 -0.55; O 145: -0.75 1.90 2.27; O 161: 0.49 -3.06 0.55; O 137: 2.29 1.32 1.77; O 116: 1.06 -1.34 3.19; O 151: -0.48 1.88 -3.10; In 20: -3.63 -0.70 -0.37; Zn 49: 1.02 1.99 3.10; Ga 46: 0.55 -2.94 2.40; Ga 32: -1.36 -2.37 -2.70; O 135: 0.29 -1.86 -3.37; In 7: 1.64 2.43 -2.65; Ga 31: -1.19 3.74 2.22", "electrons": "one more than O²⁻, OH⁻, H⁻ and H₂ need", "spin's_spread": {"r²SCAN": 0.052, "LAK": 0.053, "HSE06": 0.047}, "atom_with_the_most_spin_in_its_sphere": {"r²SCAN": "Ga 34", "LAK": "Ga 34", "HSE06": "Ga 34"}, "nuclei,_which_are_any_H_and_the_atoms_with_the_most_spin_or_contact_density": [{"nucleus": "⁶⁹Ga of atom 34", "neighbours": "O at 1.78, 1.81 and 1.90 Å; nearest metal Zn at 2.77 Å", "from_the_defect_Å": 1.73, "in_the_perfect_film": "O at 1.78, 1.80, 1.85 and 1.90 Å; nearest metal Zn at 2.78 Å", "moved_from_there_Å": 0.17, "spin_in_s,_p_and_d": {"r²SCAN": "0.057 0.078 0.009", "LAK": "0.057 0.077 0.008", "HSE06": "0.059 0.082 0.010"}, "isotropic_coupling_MHz": {"r²SCAN": 1085, "LAK": 1096, "HSE06": 1114}, "principal_values_MHz": {"r²SCAN": [1032, 1034, 1189], "LAK": [1039, 1042, 1207], "HSE06": [1058, 1060, 1223]}}, {"nucleus": "⁶⁹Ga of atom 39", "neighbours": "O at 1.81, 1.81 and 1.84 Å; nearest metal Ga at 2.99 Å", "from_the_defect_Å": 1.78, "in_the_perfect_film": "O at 1.83, 1.84, 1.85 and 1.86 Å; nearest metal Ga at 3.07 Å", "moved_from_there_Å": 0.25, "spin_in_s,_p_and_d": {"r²SCAN": "0.040 0.053 0.011", "LAK": "0.038 0.050 0.011", "HSE06": "0.040 0.054 0.013"}, "isotropic_coupling_MHz": {"r²SCAN": 760, "LAK": 739, "HSE06": 743}, "principal_values_MHz": {"r²SCAN": [721, 723, 837], "LAK": [696, 698, 822], "HSE06": [703, 705, 822]}}, {"nucleus": "¹⁷O of atom 81", "neighbours_(and_how_many_O_each_metal_has)": "Ga at 1.81 Å (3 O), Zn at 1.99 Å (4 O), In at 2.16 Å (6 O)", "from_the_defect_Å": 1.86, "in_the_perfect_film": "Ga at 1.86 Å (4 O), In at 2.12 Å (6 O), In at 2.20 Å (6 O)", "moved_from_there_Å": 1.44, "spin_in_s,_p_and_d": {"r²SCAN": "0.012 0.080 0.000", "LAK": "0.012 0.084 0.000", "HSE06": "0.012 0.079 0.000"}, "isotropic_coupling_MHz": {"r²SCAN": -105, "LAK": -108, "HSE06": -109}, "principal_values_MHz": {"r²SCAN": [-88, -89, -138], "LAK": [-91, -93, -139], "HSE06": [-92, -92, -142]}}, {"nucleus": "¹⁷O of atom 145", "neighbours_(and_how_many_O_each_metal_has)": "Ga at 1.78 Å (3 O), Ga at 1.89 Å (6 O), Zn at 1.95 Å (4 O)", "from_the_defect_Å": 3.06, "in_the_perfect_film": "Ga at 1.78 Å (4 O), Ga at 1.86 Å (5 O), Zn at 1.98 Å (4 O)", "moved_from_there_Å": 0.07, "spin_in_s,_p_and_d": {"r²SCAN": "0.004 0.047 0.000", "LAK": "0.004 0.050 0.000", "HSE06": "0.004 0.046 0.000"}, "isotropic_coupling_MHz": {"r²SCAN": -34.4, "LAK": -36.6, "HSE06": -34.1}, "principal_values_MHz": {"r²SCAN": [-24.6, -24.8, -53.9], "LAK": [-26.8, -27.3, -55.7], "HSE06": [-24.3, -24.5, -53.3]}}, {"nucleus": "¹¹⁵In of atom 7", "neighbours": "O at 2.13, 2.16, 2.17, 2.23, 2.26 and 2.36 Å; nearest metal Zn at 3.14 Å", "from_the_defect_Å": 3.94, "in_the_perfect_film": "O at 2.12, 2.12, 2.20, 2.21, 2.23 and 2.32 Å; nearest metal In at 3.18 Å", "moved_from_there_Å": 0.27, "spin_in_s,_p_and_d": {"r²SCAN": "0.009 0.006 0.003", "LAK": "0.009 0.007 0.003", "HSE06": "0.010 0.007 0.003"}, "isotropic_coupling_MHz": {"r²SCAN": 279, "LAK": 242, "HSE06": 260}, "principal_values_MHz": {"r²SCAN": [270, 272, 296], "LAK": [233, 234, 260], "HSE06": [250, 251, 277]}}, {"nucleus": "⁶⁹Ga of atom 31", "neighbours": "O at 1.89, 1.93, 1.99, 2.03, 2.05 and 2.11 Å; nearest metal Ga at 2.86 Å", "from_the_defect_Å": 4.51, "in_the_perfect_film": "O at 1.86, 1.91, 1.93, 1.95 and 2.17 Å; nearest metal Ga at 2.76 Å", "moved_from_there_Å": 0.17, "spin_in_s,_p_and_d": {"r²SCAN": "0.002 0.001 0.001", "LAK": "0.002 0.001 0.001", "HSE06": "0.002 0.001 0.001"}, "isotropic_coupling_MHz": {"r²SCAN": 41.1, "LAK": 36.2, "HSE06": 38.0}, "principal_values_MHz": {"r²SCAN": [39.7, 39.8, 43.7], "LAK": [34.7, 34.8, 39.1], "HSE06": [36.6, 36.7, 40.7]}}], "ESR_pattern's_standard_deviation_mT": {"whole": {"r²SCAN": 60.6, "LAK": 58.7, "HSE06": 60.1}, "without_the_nucleus_that_adds_most": {"r²SCAN": 42.3, "LAK": 38.9, "HSE06": 40.3}}, "run_times": ["r²SCAN single point with spin, and hyperfine couplings, in VASP (167 atoms): 2,130 s on 16 vCPUs (AMD EPYC).", "LAK single point with spin, and hyperfine couplings, in VASP (167 atoms): 1,992 s on 16 vCPUs (Intel Xeon).", "HSE06 single point with spin, and hyperfine couplings, in VASP (167 atoms): 4,531 s on 32 vCPUs (AMD EPYC)."]}